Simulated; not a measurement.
{"formula": "LiTlPb2Cl6", "space_group": "R3", "property": "spin–orbit splittings at the band edges", "method": {"name": "r²SCAN with spin–orbit coupling", "program": "dft", "known_error": "In our tests on 11 semiconductors with no atom heavier than tellurium, r²SCAN's split-off energies were typically 5% under the measured ones (in Carrier and Wei, arXiv:cond-mat/0403409), while its gaps are usually too narrow, and its spin splittings have had only one test against measurement (Sakano et al., arXiv:1205.3005)."}, "notes": ["The bands, and so the gap, were made self-consistent with spin–orbit coupling, with no atom moved.", "Coordinates of k are in the reciprocal axes of the conventional cell.", "The remaining notes are on the crystal's structure and ground state.", "Without spin–orbit coupling, the gap in r²SCAN+rVV10 of a halide of Tl or Pb is typically about 10% too narrow.", "With spin–orbit coupling a gap in r²SCAN+rVV10 is usually too narrow, so it needn't be nearer the real one than the gap without."], "structure": {"cell": {"a": 7.248, "c": 19.211}, "sites": [["Li", "3a", 0, 0, 0], ["Tl", "3a", 0, 0, 0.4809], ["Pb", "3a", 0, 0, 0.1998], ["Pb", "3a", 0, 0, 0.6842], ["Cl", "9b", 0.0342, 0.3479, 0.5983], ["Cl", "9b", 0.0779, 0.7072, 0.7586]], "relaxed_in": "r²SCAN+rVV10", "starting_structure": "a calculated one from the Alexandria database"}, "values": {"r²SCAN_gap_without_the_coupling_eV": 3.67, "r²SCAN_gap_with_the_coupling_eV": 2.73, "valence_top_at": "near k = (0, 0.01, 0.01)", "conduction_bottom_at": "near k = (0.06, 0.06, 0.31)", "valence_spin_splitting_meV": 4, "valence_spin_splitting_coefficient_α_eV_Å": 0.14, "conduction_spin_splitting_meV": 290, "conduction_spin_splitting_coefficient_α_eV_Å": 1.1}, "ground_state": {"method": "r²SCAN+rVV10", "program": "dft", "energy_above_hull_meV_per_atom": 90, "magnetic_order": "none"}, "notes_on_the_results": {"notes": ["Without the coupling, neither edge is a threefold level that lies clear of the other bands, so no split-off energy is given.", "Spins at the valence edge: the band's two branches lie 3.8 meV apart. The edge lies 0.014 Å⁻¹ from Γ, where time reversal makes them meet, and under 1 meV higher than the band there. Near Γ they part by 2αk, with a linear coefficient α of 0.14 eV Å across [0 0 1] and next to nothing along it. The spins mix Rashba's pattern with a radial one. Their component along any one axis makes up at most 50% of their squared length, with each direction of k weighted by its splitting squared. Rashba's pattern makes up 62% of the spins' squared length, with the same weights.", "Spins at the conduction edge: the band's two branches lie 290 meV apart. The edge lies 0.140 Å⁻¹ from Γ, where time reversal makes them meet, and 73 meV lower than the band there. Near Γ they part by 2αk, with a linear coefficient α of 1.10 eV Å in every direction. The spins mix Rashba's pattern with a radial one. Their component along any one axis makes up at most 35% of their squared length, with each direction of k weighted by its splitting squared. Rashba's pattern makes up 61% of the spins' squared length, with the same weights."]}, "run_times": {"this_property": ["r²SCAN single point, 2 runs (10 atoms): 10 s (50 k-points) and 15 s (5×5×5 k-mesh) on 4 vCPUs (Intel Xeon).", "r²SCAN single point with band energies, 2 runs (10 atoms, 50 k-points): 16 s (bands at 18 k-points) and 24 s (bands at 40 k-points) on 4 vCPUs (Intel Xeon).", "r²SCAN+SOC single point with band energies (10 atoms, 50 k-points, with a search for the band edges over many further k-points): 20 s on 16 vCPUs (AMD EPYC).", "Together these used 9.7 vCPU-minutes."]}}